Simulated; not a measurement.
{"formula": "MgPtSi", "space_group": "Pnma", "property": "band gap", "method": {"name": "HSE06, without phonons or spin–orbit coupling", "program": "dft", "known_error": "In our tests HSE06 closed several narrow gaps, of up to 0.3 eV, and an optical one of 0.75 eV. A zero can also be false where the real crystal has a lower symmetry."}, "values": {"band_gap_eV": 0.0, "band_gap_with_spin_orbit_eV": null}, "measured": ["Measured on MgPtSi (phase not stated): band gap 0 eV (a metal, no gap)."], "structure": {"cell": {"a": 6.537, "b": 4.076, "c": 7.207}, "sites": [["Mg", "4c", 0.0066, 0.25, 0.1819], ["Pt", "4c", 0.1755, 0.25, 0.5666], ["Si", "4c", 0.299, 0.25, 0.8815]], "relaxed_in": "r²SCAN", "starting_structure": "a calculated one from the Materials Cloud three-dimensional crystals database, as copied in the data set Massive Atomic Diversity"}, "ground_state": {"method": "r²SCAN", "program": "dft", "energy_above_hull_meV_per_atom": 2, "band_gap_eV": 0.0, "band_gap_with_spin_orbit_eV": 0.0, "magnetic_order": "none"}, "notes_on_the_results": {"notes": ["HSE06 with spin–orbit coupling wasn't run, since so plain a metal would have no gap with it either."]}, "run_times": {"this_property": ["HSE06 single point with band energies (12 atoms, 108 k-points, bands at 6 k-points): 83 s on 16 vCPUs (AMD EPYC)."]}}